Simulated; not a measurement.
{"formula": "RbKGeTeSe2", "space_group": "C2/m", "property": "relaxed structure and formation energy", "method": {"name": "r²SCAN+rVV10", "program": "dft"}, "notes": ["A learned potential took the relaxation's first steps, and DFT finished it. No distortion of lower symmetry was looked for, except any that an order of spins or orbitals brings, so the crystal may be unstable against one.", "The values with spin–orbit coupling rest on a further run, with no atom moved. All the others leave it out.", "The hull is built from a list of measured and predicted phases of these elements, in the same method. Most of those were relaxed by a learned potential and then loosely by DFT, which in a few left the potential's cell as it was.", "A label such as Se1 counts that element's sites, in the structure's order.", "Our list of phases has no other structure of this formula, so none was compared.", "Without spin–orbit coupling, a narrow gap in r²SCAN+rVV10 of a compound of Sb, Te, Hg or Tl can be too wide as well as too narrow."], "structure": {"cell": {"a": 13.63, "b": 7.382, "c": 9.716, "beta": 120.83}, "sites": [["Rb", "4i", 0.0931, 0, 0.3873], ["K", "4i", 0.3299, 0, 0.1836], ["Ge", "4i", 0.3713, 0, 0.8035], ["Te", "4g", 0, 0.2395, 0], ["Se", "4i", 0.1962, 0, 0.7866], ["Se", "4i", 0.3851, 0, 0.5762]], "relaxed_in": "r²SCAN+rVV10", "before_relaxation": {"source": "a calculated one from the Open Quantum Materials Database", "space_group": "C2/m", "cell": {"a": 14.031, "b": 7.477, "c": 10.126, "beta": 121.85}, "sites": [["Rb", "4i", 0.0951, 0, 0.3911], ["K", "4i", 0.3285, 0, 0.1763], ["Ge", "4i", 0.3731, 0, 0.8069], ["Te", "4g", 0, 0.2374, 0], ["Se", "4i", 0.1985, 0, 0.7844], ["Se", "4i", 0.3867, 0, 0.5865]]}}, "values": {"formation_energy_eV_per_atom": -0.893, "energy_above_hull_meV_per_atom": 45, "cohesive_energy_eV_per_atom": 3.18, "band_gap_eV": 0.73, "gap_is_direct": false, "least_direct_gap_eV": 0.86, "density_g_per_cm3": 3.82, "volume_Å3_per_atom": 34.98, "magnetic_order": "none", "formation_energy_with_spin_orbit_eV_per_atom": -0.892, "band_gap_with_spin_orbit_eV": 0.7, "least_direct_gap_with_spin_orbit_eV": 0.84, "dimensions_of_bonding": 3, "is_polar": false, "nearest_neighbours_Å": {"Ge–Se": 2.31, "Ge–Te": 2.64, "K–Se": 3.32, "Rb–Se": 3.38}, "neighbours": {"Rb": "5 Se at 3.38 to 3.71 Å and 2 Te at 3.74 Å", "K": "5 Se at 3.32 to 3.73 Å, 2 Ge at 4.01 Å and 4 Te (2 at 4.06 and 2 at 4.28 Å)", "Ge": "2 Se at 2.31 Å (121° apart) and 2 Te at 2.64 Å [GeSe₂Te₂ tetrahedron, angles 93 to 121°]", "Te": "2 Ge at 2.64 Å (87° apart), 2 Rb at 3.74 Å and 4 K (2 at 4.06 and 2 at 4.28 Å)", "Se1": "1 Ge at 2.31 Å, 3 K (1 at 3.32 and 2 at 3.73 Å) and 2 Rb at 3.38 and 3.40 Å", "Se2": "1 Ge at 2.31 Å, 2 K at 3.35 and 3.49 Å and 3 Rb (1 at 3.42 and 2 at 3.71 Å)"}, "shortest_distances_of_other_pairs_Å": {"Ge–Ge": 3.63, "Rb–Ge": 3.88}, "lowest_mixture_of_other_formulas": [{"formula": "K4Ge2Se5", "space_group": "P-1", "share_of_atoms": 0.458, "formation_energy_eV_per_atom": -1.055, "structure_is_by_analogy": true}, {"formula": "Rb2GeTe4", "space_group": "P2_1/c", "share_of_atoms": 0.292, "formation_energy_eV_per_atom": -0.678, "structure_is_by_analogy": true}, {"formula": "Rb2GeSe3", "space_group": "C2/m", "share_of_atoms": 0.25, "formation_energy_eV_per_atom": -1.026, "structure_is_from": "the Materials Project"}], "energy_above_that_mixture_meV_per_atom": 45}, "notes_on_the_results": {"notes": ["Through its 2 Te and 2 Se, Ge shares an edge with 1 Ge. That count leaves out Rb and K.", "The formation energy is relative to bcc Rb, bcc K, diamond Ge, trigonal Te and trigonal Se.", "No moments survive from a start with parallel spins.", "The band gap is indirect, from Γ to the zone-boundary point k = (1, 0, −0.5). The least direct gap lies at a point near k = (0.6, 0, −0.26). Here k is in the reciprocal axes of the conventional cell."], "on_the_method": {"known_error": "On compounds with a large volume per atom in our tests, it missed measured formation enthalpies by 0.06 eV per atom and volumes by 1.7% on average. Its competing phases and elements may have used any of our builds. Put on one zero, their energies agreed within 0.13 meV per atom in nine of ten, but about one magnetic run in fifty ended in another state."}}, "run_times": {"relaxation_and_ground_state": ["The learned potential PET-MAD, first guess at the structure, which DFT may not use (12 atoms): 12 s on 4 vCPUs (AMD EPYC).", "r²SCAN+rVV10 single point, 2 runs (12 atoms, 30 k-points): 33 s and 50 s (spin-polarised) on 4 vCPUs (Intel Xeon).", "r²SCAN+rVV10 single point (12 atoms, 100 k-points): 7 s on 16 vCPUs (Intel Xeon).", "r²SCAN+rVV10 relaxation (12 atoms, 48 k-points, 8 steps): 20 s on 16 vCPUs (Intel Xeon).", "r²SCAN+rVV10 single point with band energies, 6 runs (12 atoms, 60 k-points): from 6 s (bands at 10 k-points) to 15 s (bands at 33 k-points) on 16 vCPUs, summing to 62 s.", "r²SCAN+rVV10+SOC single point with band energies (12 atoms, 30 k-points, bands at 13 k-points): 16 s on 16 vCPUs (AMD EPYC).", "Together these used 34 vCPU-minutes."]}}